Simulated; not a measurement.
{"formula": "CuInGeSe4", "space_group": "I-4", "property": "point defect", "of": {"defect": "Cu on In's site"}, "method": {"name": "HSE06 supercell at one k-point, with the atoms held where r²SCAN+rVV10 left them after a search in PBEsol, and corrected for its size", "program": "VASP 6.6.1, with our DFT code for the band gap and the permittivities, and pydefect 0.10.1 for the correction", "known_error": "This sort of defect wasn't checked systematically, but donors' levels deeper than 0.1 eV were 0.3 eV from measured ones on average, and anion vacancies' 0.5 eV."}, "notes": ["Charges from +2 to −4 were calculated, in a supercell of 56 atoms whose images lie 11.5 Å apart. There, at one mean-value k-point, away from Γ, VASP relaxed 22 defect structures with PBEsol, and then, with r²SCAN+rVV10, the best at each charge that the defect held. A relaxation stops, often at its first step in the second functional, once it is predicted to gain under 4 meV more in the first or 8 meV in the second, and that gain is counted. One that runs out of steps may have up to 50 meV left. The size correction (after Kumagai and Oba) uses a static permittivity of 10.7 to 11.8 by axis.", "Where Cu has a partly filled d or f shell, its levels are less sure, since its structures and spins come from semilocal functionals, and a hybrid too can misplace such a shell.", "Each charge's spin was chosen at a k-point that splits degenerate levels, and in PBEsol unless another came close there, so a higher one may be the true one. Only the nearest neighbours are listed, so longer bonds may be left out.", "The remaining notes are on the crystal's structure and ground state.", "r²SCAN+rVV10 puts Cu's and Ag's filled d levels too high, so such a compound's gap is typically 0.6 to 1.1 eV too narrow, and can close."], "caution": "Some of these results are doubtful; see the notes after them.", "values": {"host_band_gap_eV": 1.74, "stable_charges": [0, -1, -2], "transition_levels": [{"charges": "0/-1", "above_valence_band_eV": null, "below_conduction_band_eV": null}, {"charges": "-1/-2", "above_valence_band_eV": 0.99, "below_conduction_band_eV": 0.75}]}, "structure": {"cell": {"a": 5.744, "c": 10.655}, "sites": [["Cu", "2a", 0, 0, 0], ["In", "2b", 0, 0, 0.5], ["Ge", "2c", 0, 0.5, 0.25], ["Se", "8g", 0.2372, 0.232, 0.137]], "relaxed_in": "r²SCAN+rVV10", "starting_structure": "a calculated one from the Materials Project"}, "ground_state": {"method": "r²SCAN+rVV10", "program": "our DFT code", "energy_above_hull_meV_per_atom": 0, "magnetic_order": "none"}, "notes_on_the_results": {"notes": ["VASP then ran HSE06 on six of the defect's structures and on the perfect cell, with the atoms held. Those are the states that were stable in r²SCAN or might become so, with any other spin that lay lowest in PBEsol but that neither of the two could hold, and the hybrid hasn't tested any other charge. The valence-band top is the perfect cell's highest level, moved by r²SCAN's step from its k-point to the true top, and the gap of 1.7 eV is HSE06's by our DFT code.", "A carrier that is widely spread in r²SCAN isn't shown to be localised in the hybrid. In so small a cell its exchange with itself and the size correction then make its level too deep, so that isn't settled. In our tests such acceptors came out 0.15 to 0.35 eV deeper than measured.", "As the Fermi level rises through the gap, the defect's charge goes from 0 to −1, then −2. (0/−1) isn't settled, and came out 0.38 eV above the valence-band top and 1.35 eV below the conduction-band bottom. (−1/−2) lies 0.99 eV above the valence-band top and 0.75 eV below the conduction-band bottom. No positive state was found to be stable in the gap (though the crossing (+1/0) lies only 0.05 eV inside the valence band).", "Counting from the valence-band top, the study from r²SCAN+rVV10's energies, in the same gap, has (0/−1) at 0.26 eV; (−1/−2) at 1.13 eV. Not all of that study's levels are settled.", "At a charge of −2, it has 4 Se at 2.40 Å, where In had 4 Se at 2.60 Å. At a charge of −1, with one unpaired electron and 37% of the atoms' spin on one Cu, it has 4 Se at 2.38 to 2.41 Å, where In had 4 Se at 2.60 Å. At a charge of 0, with two unpaired electrons and 56% of the atoms' spin on one Cu and four Se, it has 4 Se at 2.37 to 2.41 Å, where In had 4 Se at 2.60 Å.", "Another form of this crystal is 2 meV per atom lower, so this one may be unstable to a distortion that this supercell can't hold."]}, "run_times": {"this_property": ["Our DFT code, r²SCAN single point, 2 runs (7 atoms): 8 s (4×4×4 k-mesh) and 12 s (245 k-points) on 4 vCPUs (AMD EPYC).", "Our DFT code, r²SCAN single point with band energies, 3 runs (7 atoms): from 7 s (4×4×4 k-mesh, bands at 3 k-points) to 14 s (4×4×4 k-mesh, bands at 62 k-points) on 4 vCPUs (AMD EPYC), summing to 28 s.", "Our DFT code, HSE06 single point with band energies (7 atoms, 5×5×5 k-mesh, bands at 2 k-points): 84 s on 16 vCPUs (AMD EPYC).", "Our DFT code, r²SCAN DFPT Γ-point phonons, permittivity and Born charges with their ground state (7 atoms, 128 k-points, 9×9×9 k-mesh for the density and further k-points of its own for the field's response): 6.8 min on 4 vCPUs (Intel Xeon 6975P-C).", "pydefect, finite-size charge corrections, 34 runs: 2 to 4 s each on 4 vCPUs, summing to 85 s.", "Its runs, timed or not, include those on the perfect crystal, and the semilocal search for the defect's structures."]}}